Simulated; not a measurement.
{"formula": "PbOsF7", "space_group": "P-1", "property": "electric field gradients and quadrupole couplings", "method": {"name": "r²SCAN+rVV10", "program": "dft", "known_error": "These runs use the DFT code's usual PAW data, as the ground state did."}, "notes": ["The gradients are for atoms at rest. Vzz is the tensor's principal value of largest size. A coupling is the size of eQVzz/h, for the isotope's tabulated quadrupole moment Q (Stone, IAEA, INDC(NDS)-0833, 2021). A site's number counts its element's sites in the structure's order.", "Spin–orbit coupling is left out, which can move the gradients at and beside Pb and Os. In our tests it moved some heavy elements' by next to nothing, and Bi's in Bi₂Se₃ by over half.", "We haven't compared a gradient at Pb and Os with measurement, so the known error doesn't cover it.", "The gradients are those of the magnetic state, whose order, uneven filling of the orbitals or slight distortion can give a site a gradient or an asymmetry that the structure's symmetry forbids. Where it makes a site's atoms differ, the largest is given. An NQR line leaves out the hyperfine field of that order, which would split it.", "The gradient at Os depends on how its open d shell is filled, which spin–orbit coupling, left out here, can change. In our tests on four salts of Fe with nearly degenerate d orbitals, the splittings were mostly 1.6 to 3 times too large.", "The remaining notes are on the crystal's structure and ground state.", "Without a U, the gap in r²SCAN+rVV10 of a compound with moments on an open d shell can be several times too narrow.", "With spin–orbit coupling a gap in r²SCAN+rVV10 is usually too narrow, so it needn't be nearer the real one than the gap without.", "The magnetic orders were compared without spin–orbit coupling, which is strong on Os, and can change which is lowest.", "r²SCAN+rVV10 can choose the wrong magnetic order, or give one to a crystal that really has none."], "caution": "Some of these results are doubtful; see the notes after them.", "values": {"sites": {"Pb": {"Vzz_1e21_V_per_m2": -26.5, "asymmetry": 0.93}, "Os": {"Vzz_1e21_V_per_m2": 3.59, "asymmetry": 0.11, "Vzz_axis": "at 65° to its shortest bond (to F)", "isotope": "189Os", "quadrupole_coupling_size_MHz": 74.8, "highest_NQR_line_MHz": 37.5}, "F1": {"Vzz_1e21_V_per_m2": 13.9, "asymmetry": 0.11}, "F2": {"Vzz_1e21_V_per_m2": 14.2, "asymmetry": 0.14}, "F3": {"Vzz_1e21_V_per_m2": 13.5, "asymmetry": 0.17}, "F4": {"Vzz_1e21_V_per_m2": -6.23, "asymmetry": 0.2}, "F5": {"Vzz_1e21_V_per_m2": 14.3, "asymmetry": 0.08}, "F6": {"Vzz_1e21_V_per_m2": 14.1, "asymmetry": 0.11}, "F7": {"Vzz_1e21_V_per_m2": 14.5, "asymmetry": 0.08}}}, "structure": {"cell": {"a": 4.656, "b": 7.334, "c": 7.517, "alpha": 106.6, "beta": 102.21, "gamma": 90.44}, "sites": [["Pb", "2i", 0.1701, 0.3519, 0.2938], ["Os", "2i", 0.3509, 0.1847, 0.7826], ["F", "2i", 0.0492, 0.0571, 0.842], ["F", "2i", 0.1118, 0.1844, 0.5444], ["F", "2i", 0.2116, 0.4208, 0.9002], ["F", "2i", 0.2815, 0.5642, 0.5924], ["F", "2i", 0.3447, 0.6852, 0.2747], ["F", "2i", 0.4153, 0.8037, 0.9764], ["F", "2i", 0.4829, 0.9472, 0.6689]], "relaxed_in": "r²SCAN+rVV10", "starting_structure": "a guess, made by putting other elements into another crystal's structure, and relaxing or resizing it with learned potentials"}, "ground_state": {"method": "r²SCAN+rVV10", "program": "dft", "energy_above_hull_meV_per_atom": 0, "magnetic_order": "antiferromagnetic"}, "notes_on_the_results": {"notes": ["By Löwdin's projections in the DFT code, Os's d orbitals hold 5.35 electrons, and dxy + dx²−y² − (dxz + dyz)/2 − dz² is −0.01, with z along the axis of Vzz. These counts move charge from anions to cations, so they compare only between sites with like neighbours, and to about 0.03 electron. A positive imbalance makes Vzz more positive, but uneven p orbitals, which aren't counted, often outweigh it.", "Where the asymmetry is near 1, Vzz's sign and axis say little.", "The remaining notes are on the crystal's structure and ground state.", "The ground state's band edges weren't searched for again with spin–orbit coupling, so its gap with that may be too wide."]}, "run_times": {"this_property": ["r²SCAN+rVV10 single point with electric field gradients (36 atoms, 80 k-points, spin-polarised): 51 s on 16 vCPUs (Intel Xeon).", "r²SCAN+rVV10 single point (36 atoms, 80 k-points, spin-polarised): 96 s on 16 vCPUs (Intel Xeon).", "Together these used 39 vCPU-minutes."]}}